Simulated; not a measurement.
{"material": "amorphous SiO₂/largely crystalline HfO₂ with an oxide layer of 75% V and 25% Ge", "family": "dipole layers between amorphous silica and largely crystalline hafnia", "design": {"dopant": "Ge", "codopant": "V", "share": 75}, "added_cations_1e14_per_cm2": {"Ge": 1.81, "V": 5.44}, "method": "Learned potentials made this structure. NEP89 quenched the two films, and PET-MAD relaxed them, and then, with every mass set to 25 u, melted the middle of the stack at 5000 K, held it at 3200 K for 4.5 ps, cooled it to 1400 K in 9 ps and then to 100 K, and relaxed it. r²SCAN at 500 eV (PAW, Γ point, dipole correction) then relaxed it for up to 12 steps, towards 0.12 eV/Å. Atoms tagged 0 stayed where the potentials put them, and those tagged 2 moved as one body. The undoped stacks' and crystalline oxides' values were calculated beforehand in the DFT code, with the same PAW files. A threshold shift is the vacuum step of a blank, which is the same stack with a layer of HfO₂, less this stack's.", "check_against_measurements": "This method missed its check: for six elements, differences between mean shifts were 0.32 V off, where 0.25 was allowed and predicting no change gives 0.44. That supports a large change's direction, and not its size. The other quantities are unchecked. No measured shift was compared for Ge. No measured shift was compared for V.", "limits": "There is no silicon channel, gate metal or fixed charge, and the layer was put at the interface by hand. The potentials have no explicit long-range electrostatics. PET-MAD's energies favour large dipoles more than r²SCAN's do, so it probably exaggerates differences between layers. The slab's free faces can set its gap. The melt's height is fixed by an assumed volume for each oxide, which the added thickness mostly repeats.", "note": "This is one small glass. Its step scatters from glass to glass by 0.6 to 1.2 V, depending on the layer, so only the mean of many is a prediction. A state's shares are as the DFT code divides it among the atoms, and another division would give other shares.", "zero_of_the_shifts": "The blank only adds HfO₂ to HfO₂, which should shift nothing, yet its vacuum step lies 0.26 ± 0.05 V from that of the stack with no layer, for an unknown cause. So the zero of these shifts is unsure by about that much, and those from the blank were mostly more negative than the measured ones.", "threshold_shift_of_all_cells_V": {"mean": -0.283, "standard_error": 0.065, "cells": 126, "mean_from_the_stack_with_no_layer": -0.012}, "r2SCAN": {"vacuum_step_hafnia_less_silica_eV": -1.305, "slab_gap_eV": 2.056, "highest_filled_state_shares": {"O": 0.95, "Si": 0.0, "Hf": 0.02, "V": 0.02, "Ge": 0.0}, "lowest_empty_state_shares": {"O": 0.22, "Si": 0.0, "Hf": 0.02, "V": 0.76, "Ge": 0.0}, "threshold_shift_V": 0.509, "largest_force_left_eV_per_angstrom": 0.091, "dopants": {"Ge": {"effective_coordination_number": 3.99, "oxygen_bond_angstrom": 1.775, "share_of_its_oxygens_on_Si": 0.38, "share_of_its_oxygens_on_Hf": 0.38}, "V": {"effective_coordination_number": 3.9, "oxygen_bond_angstrom": 1.725, "share_of_its_oxygens_on_Si": 0.14, "share_of_its_oxygens_on_Hf": 0.55}}, "Si_O_Si_bridges": 45, "oxygens_on_one_Si": 6, "O_O_bonds": 0}, "structure_from_the_learned_potentials": {"cell_angstrom": [10.5, 10.5, 30.0], "elements": "O Si O O Si O O O Si O O O Si Si O O Si O O Si Si Si O O O O O O O Si Si O O Si O Si Si O Si O O O O O O O Si O O Si O Si O Si O Si O O O Si O O O Si O O Si Si O O O O O O Hf O O Hf O Hf O Hf O O Hf O O O O O O Hf O O Hf Hf O O Hf O Hf O O O O O O Hf Hf Hf O Hf O Hf Hf O Hf O O O O Hf O O O Hf Hf O O Hf O O O Hf O O Hf O O O Hf O O O V O O O V O O O O O Ge Ge O O V O O V O V O O O O O O V", "tags": "111010011110011110000000011011011100110100001000111110100110100100001011222122221211212122112121111122112111112221121122112212211222121112221221111111111111111111111111111", "positions_angstrom": [[3.282, 8.845, 11.993], [9.572, 9.666, 12.053], [5.962, 6.141, 9.222], [5.727, 4.44, 7.408], [4.82, 8.676, 11.472], [9.86, 3.636, 6.009], [4.069, 10.345, 7.747], [7.697, 7.644, 10.491], [9.925, 2.134, 13.29], [6.752, 3.758, 9.684], [5.84, 7.783, 12.372], [3.89, 1.062, 5.405], [5.192, 7.603, 6.193], [5.882, 1.098, 10.978], [0.893, 4.796, 10.142], [3.216, 5.794, 9.279], [1.617, 6.084, 9.4], [2.062, 2.992, 5.757], [9.553, 6.292, 6.167], [6.739, 4.906, 8.566], [4.602, 10.347, 6.202], [10.162, 10.208, 6.634], [0.714, 2.523, 7.945], [4.682, 3.587, 5.32], [3.867, 2.398, 7.663], [7.586, 5.971, 12.635], [2.298, 0.904, 12.4], [0.279, 1.008, 5.837], [8.843, 2.2, 9.156], [8.474, 8.635, 9.47], [3.622, 2.554, 6.044], [1.495, 7.449, 10.314], [4.76, 1.896, 11.83], [7.424, 7.509, 12.096], [6.201, 0.14, 6.369], [4.479, 6.776, 9.036], [1.829, 8.147, 11.763], [0.593, 1.952, 10.332], [4.22, 1.172, 8.689], [3.175, 1.033, 9.918], [7.399, 4.626, 5.432], [4.439, 8.884, 5.495], [8.222, 4.952, 7.88], [5.248, 6.187, 5.398], [5.671, 1.284, 9.368], [1.017, 6.368, 7.874], [5.783, 4.693, 5.816], [9.318, 7.638, 8.502], [0.599, 9.11, 12.192], [1.063, 3.393, 10.982], [5.678, 10.043, 11.326], [3.213, 1.763, 11.385], [8.491, 8.611, 12.73], [8.778, 4.847, 6.333], [7.323, 1.76, 11.271], [7.301, 9.563, 6.872], [8.658, 9.953, 6.093], [0.366, 3.205, 12.441], [1.86, 6.897, 12.811], [10.303, 7.266, 7.258], [9.501, 0.704, 12.597], [10.142, 0.188, 8.189], [4.367, 7.405, 7.563], [7.959, 2.906, 10.301], [7.586, 9.566, 8.475], [0.325, 8.695, 6.604], [10.347, 1.604, 8.956], [0.586, 2.57, 6.329], [8.839, 4.016, 11.106], [6.732, 8.081, 6.47], [9.266, 9.667, 10.452], [4.527, 8.026, 10.032], [8.818, 9.465, 22.665], [5.319, 6.742, 22.864], [1.819, 8.216, 24.25], [2.181, 7.729, 19.772], [3.56, 1.821, 24.674], [0.065, 0.38, 23.144], [5.312, 4.213, 22.668], [0.065, 5.629, 23.151], [8.609, 6.872, 16.479], [5.321, 8.216, 24.255], [3.566, 5.387, 21.0], [5.348, 2.704, 18.795], [7.066, 0.378, 23.151], [3.565, 10.369, 20.883], [7.064, 1.818, 24.679], [6.976, 4.794, 16.401], [0.069, 9.512, 24.617], [1.816, 6.742, 22.862], [0.077, 0.14, 21.134], [8.63, 4.241, 20.487], [1.815, 1.492, 22.858], [9.338, 9.63, 15.992], [8.813, 2.965, 24.255], [1.659, 9.506, 20.61], [5.503, 0.2, 19.178], [7.284, 8.274, 20.338], [7.099, 1.527, 19.292], [8.651, 3.131, 13.661], [1.813, 2.964, 24.251], [7.072, 9.512, 24.627], [3.235, 1.912, 14.734], [7.04, 2.858, 20.8], [3.568, 7.072, 24.674], [5.188, 10.331, 15.01], [1.718, 0.466, 19.151], [5.319, 4.098, 20.544], [1.929, 3.958, 20.565], [0.316, 6.706, 19.524], [0.065, 1.817, 24.675], [3.566, 5.629, 23.149], [8.818, 6.743, 22.863], [3.722, 1.268, 19.155], [1.896, 4.852, 17.062], [8.815, 1.495, 22.862], [8.86, 9.457, 20.527], [9.039, 5.733, 19.062], [3.571, 9.514, 24.626], [0.07, 7.07, 24.678], [0.106, 2.883, 20.091], [8.722, 4.814, 17.287], [5.324, 9.463, 22.669], [5.316, 1.491, 22.865], [7.005, 5.336, 21.011], [8.82, 8.216, 24.252], [7.066, 5.628, 23.152], [0.11, 5.289, 21.038], [0.023, 4.197, 16.8], [3.566, 0.378, 23.148], [7.056, 4.26, 24.629], [1.822, 9.463, 22.664], [8.909, 0.569, 19.265], [5.313, 2.966, 24.254], [7.135, 0.222, 21.055], [7.567, 0.783, 17.234], [5.624, 9.262, 20.568], [8.807, 4.215, 22.671], [7.07, 7.068, 24.68], [1.813, 4.213, 22.668], [5.385, 3.933, 17.102], [0.058, 4.26, 24.625], [3.562, 4.263, 24.626], [3.581, 2.771, 20.667], [9.82, 7.954, 16.653], [4.915, 5.201, 18.858], [8.151, 3.355, 18.609], [0.358, 1.693, 14.528], [4.535, 1.092, 15.723], [3.592, 4.148, 16.432], [10.427, 8.172, 20.765], [2.118, 2.899, 18.46], [3.757, 0.761, 17.251], [3.252, 6.633, 17.506], [8.726, 4.65, 12.742], [0.669, 1.875, 18.735], [4.698, 7.847, 19.443], [10.019, 5.558, 13.485], [9.067, 0.119, 17.39], [9.474, 8.882, 18.285], [5.721, 2.306, 15.995], [1.952, 0.946, 14.148], [2.655, 3.272, 11.223], [3.645, 6.584, 19.099], [1.847, 5.33, 19.094], [10.312, 1.391, 17.3], [1.75, 5.596, 15.151], [0.533, 6.936, 17.462], [2.051, 10.011, 14.806], [0.214, 7.784, 15.01], [0.823, 6.482, 14.129]]}, "structure_after_r2SCAN": {"cell_angstrom": [10.5, 10.5, 30.0], "elements": "O Si O O Si O O O Si O O O Si Si O O Si O O Si Si Si O O O O O O O Si Si O O Si O Si Si O Si O O O O O O O Si O O Si O Si O Si O Si O O O Si O O O Si O O Si Si O O O O O O Hf O O Hf O Hf O Hf O O Hf O O O O O O Hf O O Hf Hf O O Hf O Hf O O O O O O Hf Hf Hf O Hf O Hf Hf O Hf O O O O Hf O O O Hf Hf O O Hf O O O Hf O O Hf O O O Hf O O O V O O O V O O O O O Ge Ge O O V O O V O V O O O O O O V", "tags": "111010011110011110000000011011011100110100001000111110100110100100001011222122221211212122112121111122112111112221121122112212211222121112221221111111111111111111111111111", "positions_angstrom": [[3.318, 8.773, 12.04], [9.621, 9.657, 12.051], [5.965, 6.145, 9.216], [5.727, 4.44, 7.408], [4.851, 8.646, 11.486], [9.86, 3.636, 6.009], [4.069, 10.345, 7.747], [7.735, 7.637, 10.505], [10.011, 2.099, 13.326], [6.774, 3.771, 9.701], [5.896, 7.753, 12.366], [3.89, 1.062, 5.405], [5.192, 7.603, 6.193], [5.925, 1.084, 10.953], [0.906, 4.747, 10.117], [3.223, 5.783, 9.262], [1.621, 6.054, 9.403], [2.062, 2.992, 5.757], [9.553, 6.292, 6.167], [6.739, 4.906, 8.566], [4.602, 10.347, 6.202], [10.162, 10.208, 6.634], [0.714, 2.523, 7.945], [4.682, 3.587, 5.32], [3.867, 2.398, 7.663], [7.762, 5.998, 12.698], [2.476, 0.989, 12.577], [0.279, 1.008, 5.837], [8.869, 2.241, 9.16], [8.486, 8.641, 9.473], [3.622, 2.554, 6.044], [1.512, 7.353, 10.408], [4.848, 1.937, 11.81], [7.492, 7.504, 12.115], [6.201, 0.14, 6.369], [4.479, 6.776, 9.036], [1.853, 8.079, 11.845], [0.626, 1.907, 10.326], [4.22, 1.172, 8.689], [3.219, 1.033, 9.966], [7.399, 4.626, 5.432], [4.439, 8.884, 5.495], [8.222, 4.952, 7.88], [5.248, 6.187, 5.398], [5.687, 1.267, 9.346], [1.017, 6.368, 7.874], [5.783, 4.693, 5.816], [9.318, 7.638, 8.502], [0.637, 9.085, 12.177], [1.096, 3.353, 10.966], [5.675, 10.039, 11.34], [3.288, 1.78, 11.431], [8.528, 8.633, 12.741], [8.778, 4.847, 6.333], [7.375, 1.727, 11.241], [7.301, 9.563, 6.872], [8.658, 9.953, 6.093], [0.399, 3.176, 12.427], [1.864, 6.891, 12.968], [10.303, 7.266, 7.258], [9.584, 0.679, 12.627], [10.142, 0.188, 8.189], [4.367, 7.405, 7.563], [7.986, 2.926, 10.322], [7.586, 9.566, 8.475], [0.325, 8.695, 6.604], [10.347, 1.604, 8.956], [0.586, 2.57, 6.329], [8.852, 4.021, 11.157], [6.732, 8.081, 6.47], [9.284, 9.672, 10.454], [4.54, 8.02, 10.04], [9.384, 9.002, 23.202], [5.885, 6.279, 23.402], [2.386, 7.753, 24.788], [2.723, 7.2, 20.352], [4.127, 1.358, 25.211], [0.632, -0.083, 23.681], [5.878, 3.75, 23.205], [0.632, 5.166, 23.688], [9.05, 6.482, 17.112], [5.887, 7.752, 24.792], [4.09, 4.94, 21.517], [5.875, 2.272, 19.276], [7.633, -0.085, 23.689], [4.106, 9.906, 21.423], [7.631, 1.355, 25.216], [7.368, 4.3, 17.026], [0.635, 9.048, 25.155], [2.383, 6.279, 23.4], [0.637, -0.33, 21.667], [9.202, 3.788, 21.022], [2.382, 1.029, 23.396], [9.82, 9.299, 16.493], [9.379, 2.502, 24.792], [2.208, 8.987, 21.163], [6.041, -0.235, 19.705], [7.834, 7.853, 20.835], [7.618, 1.113, 19.815], [8.728, 3.081, 13.699], [2.379, 2.501, 24.789], [7.638, 9.049, 25.165], [3.276, 1.483, 15.285], [7.573, 2.421, 21.325], [4.134, 6.609, 25.211], [5.196, 9.924, 15.438], [2.209, -0.13, 19.676], [5.87, 3.677, 21.068], [2.525, 3.533, 21.036], [0.878, 6.206, 20.007], [0.631, 1.354, 25.212], [4.133, 5.166, 23.686], [9.384, 6.279, 23.401], [4.223, 0.818, 19.759], [2.297, 4.896, 17.256], [9.382, 1.032, 23.399], [9.392, 9.039, 21.056], [9.587, 5.283, 19.586], [4.137, 9.051, 25.163], [0.636, 6.606, 25.216], [0.59, 2.435, 20.699], [9.157, 4.378, 17.836], [5.89, 9.0, 23.206], [5.883, 1.028, 23.402], [7.565, 4.893, 21.54], [9.386, 7.753, 24.789], [7.632, 5.164, 23.69], [0.714, 4.853, 21.549], [0.507, 4.027, 17.256], [4.132, -0.085, 23.686], [7.622, 3.797, 25.166], [2.389, 9.0, 23.202], [9.461, 0.177, 19.781], [5.879, 2.503, 24.791], [7.692, -0.21, 21.585], [8.106, 0.502, 17.739], [6.178, 8.83, 21.099], [9.373, 3.752, 23.208], [7.637, 6.605, 25.217], [2.379, 3.75, 23.206], [5.707, 3.472, 17.581], [0.625, 3.797, 25.162], [4.128, 3.8, 25.163], [4.225, 2.335, 21.277], [10.214, 7.624, 17.194], [5.352, 4.746, 19.35], [8.74, 2.905, 19.168], [0.467, 1.695, 14.564], [4.655, 0.699, 16.209], [3.884, 3.853, 16.971], [10.942, 7.726, 21.17], [2.682, 2.287, 19.31], [4.134, 0.332, 17.819], [3.798, 6.4, 17.996], [8.845, 4.622, 12.814], [1.172, 1.331, 19.428], [5.234, 7.37, 20.065], [10.151, 5.414, 13.693], [9.595, -0.193, 17.891], [9.868, 8.548, 18.736], [5.898, 1.888, 16.384], [2.031, 0.824, 14.307], [2.685, 3.264, 11.226], [4.167, 6.164, 19.583], [2.382, 4.857, 19.449], [10.901, 1.02, 17.873], [2.07, 5.33, 15.248], [1.074, 6.727, 17.928], [1.866, 9.8, 14.678], [0.456, 7.404, 15.417], [1.015, 6.263, 14.342]]}, "run_times": ["melt and quench of 2 cells with the learned potential PET-MAD, 64 runs (171 atoms): 2,425 to 5,981 s each on 4 vCPUs (AMD EPYC, Intel Xeon).", "r²SCAN relaxation, 128 runs (171 atoms): 120 to 1,253 s each on 16 vCPUs (AMD EPYC, Intel Xeon).", "HSE06 single point, 4 runs (171 atoms): 640 to 1,909 s each on 16 vCPUs (AMD EPYC, Intel Xeon)."]}